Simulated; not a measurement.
{"formula": "RbK2Mg3H9", "space_group": "R-3m", "property": "band gap", "method": {"name": "HSE06, without phonons or spin–orbit coupling, but for the values that name the coupling", "program": "dft", "known_error": "In our tests on 150 semiconductors to which it gave 1 to 4 eV, HSE06 missed the measured gap by 0.3 eV on average, and was up to about 1 eV too narrow in ionic ones."}, "notes": ["HSE06's band edges were sought on its k-mesh, at points where the ground state's bands lie at or near their edges, and where its own levels pointed to a narrower gap. So a place that symmetry doesn't fix is usually taken from those bands, and is only rough.", "Coordinates of k are in the reciprocal axes of the conventional cell."], "values": {"band_gap_eV": 3.88, "gap_type": "indirect", "valence_top_at": "zone-boundary point k = (0.5, 0, 0.5)", "conduction_bottom_at": "zone-boundary point k = (0, 0, 1.5)", "least_direct_gap_eV": 4.5, "least_direct_gap_at": "near k = (0.02, 0, 1.33)", "band_gap_with_spin_orbit_eV": 3.88}, "structure": {"cell": {"a": 5.854, "c": 21.869}, "sites": [["Rb", "3a", 0, 0, 0], ["K", "6c", 0, 0, 0.2143], ["Mg", "3b", 0, 0, 0.5], ["Mg", "6c", 0, 0, 0.3789], ["H", "9e", 0.5, 0, 0], ["H", "18h", 0.1461, 0.8539, 0.5584]], "relaxed_in": "r²SCAN", "starting_structure": "a calculated one, made by putting other elements into a structure from the Materials Project or the Crystallography Open Database and relaxing it with the learned potential PET-OMat"}, "ground_state": {"method": "r²SCAN", "program": "dft", "energy_above_hull_meV_per_atom": 24, "band_gap_eV": 3.46, "magnetic_order": "none"}, "notes_on_the_results": {"notes": ["Spin–orbit coupling doesn't change the gap in r²SCAN on this structure, and so is taken not to change HSE06's."]}, "run_times": {"this_property": ["HSE06 single point with band energies (15 atoms, 25 k-points, bands at 4 k-points): 16 s on 16 vCPUs (Intel Xeon).", "r²SCAN+SOC single point with band energies (15 atoms, 50 k-points, with a search for the band edges over many further k-points): 9 s on 16 vCPUs (AMD EPYC).", "Together these used 6.7 vCPU-minutes.", "Of these, the runs added for a study of the band edges with spin–orbit coupling (methods run: r²SCAN+SOC) used 2.4 vCPU-minutes.", "A calculation may also rest on runs that weren't added for it."]}}